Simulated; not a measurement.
{"formula": "ZnSnO3", "space_group": "R-3", "property": "point defect", "of": {"defect": "Cl on O's site"}, "method": {"name": "r²SCAN supercell at one k-point, searched from several starting structures in PBEsol, relaxed in VASP, given its energies by single points in our DFT code, corrected for its size, and set against HSE06's band edges", "program": "VASP 6.6.1 for the supercells' structures, with our DFT code for their energies, our DFT code for the band edges and the permittivity, and pydefect 0.10.1 for the correction", "known_error": "Twenty donors' levels were 0.15 eV from measured ones on average, but the seven deeper than 0.1 eV were 0.4 off and the worst 1.4; formation energies were 0.5 eV off for Schottky and Frenkel pairs, nearly all in halides, and a like calculation of neutral oxygen vacancies was 0.8 eV off. All those tests but the oxygen vacancies' had VASP's energies for the supercells, and not our DFT code's. The cells weren't relaxed again in our DFT code, which would usually change the energies only slightly."}, "notes": ["Charges from +1 to −1 were calculated, in a supercell of 80 atoms whose images lie 10.6 Å apart. There, at one mean-value k-point, away from Γ, VASP relaxed ten defect structures with PBEsol, and then, with r²SCAN, the best at each charge that the defect held. A relaxation stops, often at its first step in the second functional, once it is predicted to gain under 4 meV more in the first or 8 meV in the second, and that gain is counted. One that runs out of steps may have up to 50 meV left. The size correction (after Kumagai and Oba) uses a static permittivity of 11.8 to 17.7 by axis.", "The remaining notes are on the crystal's structure and ground state.", "A real form can lie above another if it is made at high pressure or temperature. DFT can also misrank two forms, as r²SCAN puts rutile above anatase, and hcp Co above bcc.", "The gap of an oxide of Zn, Cd, In or tetravalent Sn in r²SCAN is often half the real one."], "caution": "Some of these results are doubtful; see the notes after them.", "structure": {"cell": {"a": 5.3, "c": 14.058}, "sites": [["Zn", "6c", 0, 0, 0.1351], ["Sn", "6c", 0, 0, 0.3503], ["O", "18f", 0.0074, 0.3061, 0.2519]], "relaxed_in": "r²SCAN", "starting_structure": "a calculated one from the Materials Project"}, "values": {"host_band_gap_eV": 3.35, "stable_charges": [1, 0], "further_charges_may_be_stable": true, "transition_levels": [{"charges": "+1/0", "above_valence_band_eV": 3.34, "below_conduction_band_eV": 0.02, "kind": "shallow donor"}], "formation_energy_with_fermi_level_at_valence_band_top_eV": {"+1": -1.21, "0": 2.13}, "formation_energy_with_fermi_level_in_mid_gap_eV": 0.47, "growth_for_these_energies": {"favours_the_defect": "most", "chemical_potentials_from_elements_at_0_K_eV": {"Cl": -1.84, "O": -2.8}, "in_equilibrium_with": ["the phases into which the crystal would decompose, in its place", "elemental Sn", "solid SnO₂ from the Materials Project", "solid ZnO from the Materials Project", "solid ZnCl₂ from the Materials Project"]}}, "ground_state": {"method": "r²SCAN", "program": "our DFT code", "energy_above_hull_meV_per_atom": 55, "magnetic_order": "none"}, "notes_on_the_results": {"notes": ["Aligned by the mean electrostatic potential, HSE06's valence-band top lies 0.91 eV below r²SCAN's, and its conduction-band bottom 0.24 eV above r²SCAN's, whose gap is 2.21 eV with the supercell's settings. These values leave out spin–orbit coupling, which hardly changes the ground state's gap. Unless it is said below, a deep level stays put while those edges move, so its depth changes by that edge's shift.", "The formation energies and levels are from single points in our DFT code with r²SCAN, at the same k-point, on the structures that VASP relaxed: the perfect cell's and the defect's at a charge of +1. The elements' energies are our DFT code's too, as the chemical potentials are. The structures, the spins, the orbitals that decide which states count and the band masses are VASP's. So are r²SCAN's own gap and band edges above.", "The level (+1/0) is shallow: no deeper state of its electron was found by a search that began in PBEsol, and a hydrogen-like model with a calculated band mass of 0.23 free-electron masses binds it by roughly 0.017 eV.", "At a charge of +1, it has 2 Zn at 2.30 to 2.47 Å and 2 Sn at 2.42 to 2.57 Å, where O had 2 Zn at 2.03 to 2.29 Å and 2 Sn at 2.04 to 2.12 Å, and lies 0.3 Å off the site.", "These energies put the crystal 55 meV per atom above its competing phases of other formulas, so it is taken as level with them, which narrows the chemical potentials' range or fixes them.", "At a charge of −1 the extra electrons spread widely from each of the search's usual starting structures that settled in PBEsol, whose conduction band lies too low. So four distorted starting structures were relaxed again at a k-point where that band lies 0.84 eV higher. The lowest structure that kept those electrons localised gave no such state back at the usual k-point, with its atoms held. A DX centre isn't ruled out.", "Cl₂ and O₂ are taken as no richer than at 1000 K and 1 bar, and all else is at 0 K. With the Fermi level less than 1.21 eV above the valence-band top its energy is below zero, so it would form until it had pushed the Fermi level back. No growth is in equilibrium with so unstable a crystal. Its own atoms' chemical potentials are on average 0.06 eV higher than those that are used, and one element's may be many times that, which would shift the formation energies, but not the levels.", "Only the nearest neighbours are listed, so longer bonds may be left out. HSE06 often makes so wide a gap too narrow, by a few tenths of an eV or, in the widest, by over 2 eV, so levels may lie further from one edge or both than is given, and one just inside the true gap may be missed. The edges' error also passes into the formation energies of charged states, and of those with a shallow or localised carrier.", "The remaining notes are on the crystal's structure and ground state.", "Another structure of this formula, one from the Materials Project in space group R3c, lies 23 meV per atom below the crystal."]}, "run_times": {"this_property": ["Our DFT code, r²SCAN single point, 3 runs: from 5 s (10 atoms, 98 k-points) to 33 s (80 atoms, 1 k-point, charged cell) on 4 vCPUs, summing to 61 s.", "Our DFT code, HSE06 single point with band energies (10 atoms, 98 k-points, bands at 1 k-point): 27 s on 16 vCPUs (AMD EPYC).", "Our DFT code, r²SCAN single point with band energies (10 atoms, 196 k-points, bands at 4 k-points): 8 s on 4 vCPUs (AMD EPYC).", "Our DFT code, r²SCAN DFPT Γ-point phonons, permittivity and Born charges with their ground state (10 atoms, 5×5×5 k-mesh, further k-points of its own for the field's response): 19 s on 16 vCPUs (AMD EPYC).", "pydefect, finite-size charge corrections, 11 runs: 2 to 3 s each on 4 vCPUs, summing to 24 s.", "Its runs, timed or not, include those on the perfect crystal, and any on an element, but not those behind its hull of competing phases."]}}